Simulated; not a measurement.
{"formula": "Na2ZnB6O11", "space_group": "C2/c", "property": "second-order optical susceptibility", "method": {"name": "the symmetry of the structure as r²SCAN relaxed it, within 0.03 Å", "program": "dft", "known_error": "It is exact for that structure, but the relaxation can lose a weak distortion, and can't find one that the starting structure's symmetry forbids."}, "notes": ["The remaining notes are on the crystal's structure and ground state.", "The gap in r²SCAN is typically 20 to 30% too narrow, by our tests."], "structure": {"cell": {"a": 10.679, "b": 7.397, "c": 11.443, "beta": 111.96}, "sites": [["Na", "8f", 0.1441, 0.0874, 0.0352], ["Zn", "4e", 0, 0.3663, 0.25], ["B", "8f", 0.0931, 0.2981, 0.5118], ["B", "8f", 0.1188, 0.2937, 0.7361], ["B", "8f", 0.2356, 0.476, 0.1517], ["O", "4e", 0, 0.6274, 0.25], ["O", "8f", 0.022, 0.2351, 0.3962], ["O", "8f", 0.084, 0.2078, 0.6131], ["O", "8f", 0.1772, 0.4493, 0.5315], ["O", "8f", 0.1863, 0.1711, 0.8413], ["O", "8f", 0.2095, 0.453, 0.7496]], "relaxed_in": "r²SCAN", "starting_structure": "a calculated one from the Materials Project"}, "values": {"powder_d_pm_per_V": 0.0, "largest_d_with_pump_and_harmonic_polarised_alike_pm_per_V": 0.0}, "ground_state": {"method": "r²SCAN", "program": "dft", "energy_above_hull_meV_per_atom": 8, "magnetic_order": "none"}, "notes_on_the_results": {"notes": ["It is zero, since the crystal has an inversion centre.", "The remaining notes are on the crystal's structure and ground state.", "The crystal's relaxation began in space group Cc with 40 atoms in the primitive cell, and ended within 0.03 Å of the higher symmetry of space group C2/c."]}}